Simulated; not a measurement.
{"formula": "La4O3N2", "space_group": "C2/m", "property": "spin–orbit splittings at the band edges", "method": {"name": "r²SCAN with spin–orbit coupling", "program": "dft", "known_error": "In our tests on 11 semiconductors with no atom heavier than tellurium, r²SCAN's split-off energies were typically 5% under the measured ones (in Carrier and Wei, arXiv:cond-mat/0403409), while its gaps are usually too narrow, and its spin splittings have had only one test against measurement (Sakano et al., arXiv:1205.3005)."}, "notes": ["The bands, and so the gap, were made self-consistent with spin–orbit coupling, with no atom moved.", "The crystal has an inversion, which with time reversal keeps every level twofold, so no band's spins are split.", "Coordinates of k are in the reciprocal axes of the conventional cell.", "The remaining notes are on the crystal's structure and ground state.", "The gap in r²SCAN is typically 20 to 30% too narrow, by our tests."], "values": {"r²SCAN_gap_without_the_coupling_eV": 1.93, "r²SCAN_gap_with_the_coupling_eV": 1.93, "valence_top_at": "zone-boundary point k = (1, 0, −0.5)", "conduction_bottom_at": "zone-boundary point k = (1, 0, 0)", "valence_spin_splitting_meV": 0, "valence_spin_splitting_coefficient_α_eV_Å": 0, "conduction_spin_splitting_meV": 0, "conduction_spin_splitting_coefficient_α_eV_Å": 0}, "structure": {"cell": {"a": 12.205, "b": 3.696, "c": 9.392, "beta": 124.7}, "sites": [["La", "4i", 0.2506, 0, 0.336], ["La", "4i", 0.4189, 0, 0.1158], ["O", "2a", 0, 0, 0], ["O", "4i", 0.1888, 0, 0.83], ["N", "4i", 0.3603, 0, 0.6423]], "relaxed_in": "r²SCAN", "starting_structure": "a calculated one from the Alexandria database"}, "ground_state": {"method": "r²SCAN", "program": "dft", "energy_above_hull_meV_per_atom": 97, "magnetic_order": "none"}, "notes_on_the_results": {"notes": ["Without the coupling, neither edge is a threefold level that lies clear of the other bands, so no split-off energy is given."]}, "run_times": {"this_property": ["r²SCAN+SOC single point with band energies (9 atoms, 60 k-points, with a search for the band edges over many further k-points): 13 s on 16 vCPUs (AMD EPYC)."]}}